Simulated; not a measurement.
{"formula": "K2ReH9", "space_group": "P-62m", "property": "lattice thermal conductivity", "of": {"temperature_K": 600}, "method": {"name": "the phonons' Boltzmann equation with three-phonon, four-phonon and isotope scattering, and wave-like tunnelling between branches, on forces from r²SCAN", "program": "The DFT code, phono3py 4.13 and FourPhonon 1.3, with our own scripts for the force constants", "known_error": "In our tests near 300 K, some in PBEsol, crystals that were too anharmonic for this method or had imaginary modes came out at 0.3 to 4 times the measured value."}, "notes": ["An element's sites are numbered in the order in which the structure lists them.", "Wavevectors q are in the reciprocal axes of the conventional cell.", "The values leave out spin–orbit coupling.", "The remaining notes are on the crystal's structure and ground state.", "The gap in r²SCAN is typically 20 to 30% too narrow, by our tests.", "With spin–orbit coupling a gap in r²SCAN is usually too narrow, so it needn't be nearer the real one than the gap without."], "caution": "Some of these results are doubtful; see the notes after them.", "structure": {"cell": {"a": 9.508, "c": 5.516}, "sites": [["K", "3f", 0.408, 0, 0], ["K", "3g", 0.7372, 0, 0.5], ["Re", "1a", 0, 0, 0], ["Re", "2d", "1/3", "2/3", 0.5], ["H", "3f", 0.8241, 0, 0], ["H", "6i", 0.1271, 0, 0.2155], ["H", "6k", 0.1435, 0.51, 0.5], ["H", "12l", 0.2228, 0.6909, 0.2786]], "relaxed_in": "r²SCAN", "starting_structure": "a measured one from the Crystallography Open Database"}, "values": {"conductivity_W_per_m_K": null}, "ground_state": {"method": "r²SCAN", "program": "dft", "energy_above_hull_meV_per_atom": 0, "magnetic_order": "none"}, "notes_on_the_results": {"notes": ["The conductivity isn't settled, since the calculation gives its phonons a mean width of 15.8% of their frequencies, counting none as over 100%, which is too wide for the method, whose limit is 8%. That width may be the method's error, since the crystal has stiff bonds, with phonons up to 2078 cm⁻¹, and where such bonds swing, as in a molecular ion, this method can overstate four-phonon scattering. Without four-phonon scattering, whose calculated rates are unsure once they are so high, the mean width would be 3.1%. The fitted force constants give no imaginary phonon.", "The solution itself came to 0.98 W/(m K), as a mean over directions. That and the figures below may be far off, and count as no values. In our tests, crystals that were too anharmonic mostly came out at 0.4 to 0.9 times their measured conductivities, but CuI at 4 times. The force constants were fitted to the forces in 40 randomly displaced supercells, with Born charges found by perturbation theory with r²SCAN.", "By direction, the solution came to 1.00 W/(m K) in the plane of a and b, and 0.93 along c.", "The heat capacity is 2.33 MJ/(m³ K). In displacements as large as classical thermal motion's, the cubic forces are 22% of the harmonic ones. The strongest bonds set that figure, which says little of a loosely held atom. Over all the modes, most of which carry little heat, the phonons' widths are on average 15.8% of their frequencies, and would be 3.1% without four-phonon scattering. Four-phonon collisions make 14% of the scattering of those that carry the heat.", "Half of the heat is carried by phonons below 30 cm⁻¹, and nine tenths below 64, in a spectrum that reaches 2078 and whose widest gap runs from 1068 to 1839. Half is carried by free paths of over 7.2 nm, in modes that hold 0.70% of the heat capacity. Half is carried by phonons that are faster than 1.7 km/s, and half by those that live longer than 3.9 ps. These medians follow whichever modes still carry the heat, so more scattering can raise them.", "By frequency, 10% of the heat is carried below 20 cm⁻¹, and from there, in steps of 10 cm⁻¹, the shares are 39, 16, 12, 9, 7, 1, 1 and 1%, with 5% above 100. By branch, counted from the lowest at each wavevector, the first 6 carry 20, 23, 26, 5, 5 and 5%, and the other 102 together 16%.", "These are the 8 modes with the largest shares of the heat on this mesh of 175 wavevectors, each with its number of equivalent wavevectors, its frequency, speed and lifetime, and their joint share: branch 3 at q = (1/5, 0, 0), ×6, 26 cm⁻¹, 3.0 km/s, 11 ps, 14.1%; branch 2 at q = (1/5, 0, 1/7), ×12, 20 cm⁻¹, 1.7 km/s, 9.8 ps, 7.6%; branch 1 at q = (1/5, 0, 0), ×6, 14 cm⁻¹, 1.7 km/s, 15 ps, 6.5%; branch 3 at q = (1/5, 0, 1/7), ×12, 36 cm⁻¹, 2.8 km/s, 2.7 ps, 5.3%; branch 1 at q = (1/5, 0, 1/7), ×12, 20 cm⁻¹, 1.6 km/s, 6.2 ps, 4.5%; branch 3 at q = (0, 0, 1/7), ×2, 26 cm⁻¹, 2.9 km/s, 8.0 ps, 3.8%; branch 2 at q = (1/5, 1/5, 1/7), ×12, 29 cm⁻¹, 1.8 km/s, 5.3 ps, 3.6%; branch 2 at q = (2/5, 0, 1/7), ×12, 33 cm⁻¹, 1.7 km/s, 3.9 ps, 2.3%. The modes nearest Γ also stand for the longer waves that the mesh misses, so their shares, and those of the lowest frequencies, depend on the mesh.", "It would be 10% higher without four-phonon scattering, the same with one isotope of each element, and the same by relaxation times. Tunnelling between modes gives 59% of it, or 0.58 W/(m K), which is left out of the shares of the heat above. Our own correction for the longest sound waves, which phono3py's mesh samples poorly, gives 7% of the conductivity. In grains of 100 nm, whose walls scatter every phonon, it is 0.93 W/(m K), or 95% as much. That includes 0.58 W/(m K) of tunnelling, which was calculated again with the walls' scattering added to the modes' widths. Of the heat in those grains, tunnelling aside, half is carried below 32 cm⁻¹ and nine tenths below 66, and the lowest three branches carry 66%. With tunnelling, the conductivity within such a grain is 0.94 W/(m K) along a, 0.94 along b and 0.90 along c. Tunnelling isn't calculated again for the mean values without four-phonon scattering and with one isotope of each element, but is held at 0.58 W/(m K).", "By the fitted force constants, the lowest optical mode at Γ is 45 cm⁻¹, moving the atoms mostly along c, with 96% of its kinetic energy on Re (96% on Re2); and the lowest mode of the waves that double the cell, at M, is 32 cm⁻¹, moving the atoms mostly along c, with 71% of its kinetic energy on Re (36% on Re2 and 35% on Re1) and 25% on K (17% on K2). Under 40 cm⁻¹ the fit can be off by tens of cm⁻¹, and can hide a weak instability. A mode can be low because its atoms are heavy, so these shares needn't show which atom is held most loosely.", "At 600 K its phonons are strongly damped. Heat then also shifts their frequencies, which is left out, and can change the value by a third or more. The widths and the four-phonon share may be too high, and the conductivity too low, since the crystal has stiff bonds, with phonons up to 2078 cm⁻¹, and where such bonds swing, as in a molecular ion, this method can overstate four-phonon scattering. Hydrogen's zero-point motion is large, and its effect on the force constants is left out. In our test, r²SCAN gave LiH 1.5 times its measured conductivity, and NaH 3 times a pressed pellet's.", "A separate calculation of its harmonic spectrum, by frozen waves, found no imaginary mode at its own wavevectors."]}, "run_times": {"this_property": ["Drawing of randomly displaced supercells: 3 s on 4 vCPUs (AMD EPYC).", "r²SCAN single point, 44 runs: from 11 s (144 atoms, 3 k-points) to 47 s (180 atoms, 2×2×2 k-mesh) on 16 vCPUs (AMD EPYC), summing to 15 min.", "r²SCAN DFPT permittivity and Born charges with their ground state (36 atoms, 36 k-points, further k-points of its own for the field's response): 10 s on 16 vCPUs (AMD EPYC).", "phono3py and FourPhonon, phonon Boltzmann transport with three-phonon scattering and randomly sampled four-phonon processes, after a fit of force constants to given forces (36 atoms, 175 three-phonon q-points): 3.7 min on 16 vCPUs (Intel Xeon).", "Together these used 4.9 vCPU-hours."]}}